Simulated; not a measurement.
{"formula": "CaSi2O5", "space_group": "C2/c", "property": "the thermal expansion, the Grüneisen parameter, and the volume and bulk modulus when warm", "method": {"name": "quasi-harmonic phonons, starting from the crystal as relaxed in r²SCAN", "program": "The DFT code; the learned potential PET-OMAD; the learned potential PET-MAD; the learned potential PET-OMat", "settings": {"functional": "r2SCAN", "axes": false}, "run_in": "r²SCAN", "by_quantity": ["bulk modulus: r²SCAN, Reuss's bound at 300 K", "Grüneisen parameter: r²SCAN, quasi-harmonic to first order, at 300 K", "heat capacity: r²SCAN, quasi-harmonic to first order, at constant pressure, with the electrons' part, if any, at 300 K", "linear thermal expansion: r²SCAN, quasi-harmonic to first order, at 300 K; a mean over directions", "mean linear thermal expansion: r²SCAN, quasi-harmonic to first order; a mean over directions"], "in_general": "Phonons at a few wavevectors are calculated with the crystal pulled and pushed, after relaxing it in the chosen functional. Grüneisen's relation gives the expansion, at the volume of 0 K. Further anharmonicity and magnetic disorder are left out. For 50 simple crystals at 300 K, PBEsol and r²SCAN were typically 5–10% off measurement, and one time in ten a quarter off (Adachi, 2009; Corruccini and Gniewek, 1961; others). The DFT code gives the forces and stresses. Our own scripts take the compliance and the phonons by finite differences, and sum over the modes. Learned potentials, on structures that they relaxed, usually guide the choice of wavevectors and swelling.", "caveats": ["Learned potentials only chose its wavevectors and screened its stability.", "This first-order formula was chosen here over the full quasi-harmonic one because it matched measured expansions better, and this crystal may have been among those compared."]}, "caution": "Some of these results are doubtful; see the notes after them.", "structure": {"cell": {"a": 6.355, "b": 8.393, "c": 6.561, "beta": 113.35}, "sites": [["Ca", "4e", 0, 0.3286, 0.25], ["Si", "4a", 0, 0, 0], ["Si", "4e", 0, 0.6857, 0.25], ["O", "4e", 0, 0.0593, 0.25], ["O", "8f", 0.0957, 0.2003, 0.6037], ["O", "8f", 0.1977, 0.4332, 0.9129]], "relaxed_in": "r²SCAN", "starting_structure": "a guess that was made from an entry of the Crystallography Open Database, and that a learned potential may have relaxed"}, "values": {"mean_linear_thermal_expansion_at_300_K_by_r²SCAN_in_10⁻⁶/K": 4.9, "mean_linear_thermal_expansion_from_300_to_1000_K_by_r²SCAN_in_10⁻⁶/K": 6.6, "mean_Grüneisen_parameter_at_300_K_by_r²SCAN": 0.96, "thermal_pressure_coefficient_at_300_K_by_r²SCAN_in_MPa/K": 2.5, "Reuss_bulk_modulus_at_300_K_by_r²SCAN_in_GPa": "169.0 (and 174.7 at 0 K without vibrations)", "heat_capacity_at_constant_pressure_at_300_K_by_r²SCAN_in_J/(K·mol_of_atoms)": 16.0, "volume_at_300_K_with_vibrations_by_r²SCAN_in_Å³_per_atom": "10.14 (and 10.04 without them)", "mean_linear_thermal_expansion_at_300_K_in_the_full_quasi-harmonic_approximation_by_r²SCAN_in_10⁻⁶/K": 5.0, "share_of_the_positive_part_of_the_expansion_at_300_K_that_modes_with_a_negative_Grüneisen_parameter_cancel_by_r²SCAN_in_%": 3}, "notes_on_the_results": {"notes": ["Thermal expansion, quasi-harmonic to first order, in the DFT code with r²SCAN. The phonons are frozen waves at 3 special wavevectors, in supercells of up to 64 atoms, with the crystal pulled and pushed by up to 0.8%. As a check, a set that samples the zone more coarsely (one special wavevector, in a supercell of 32 atoms) gives a mean coefficient of 4.9 × 10⁻⁶/K and a mean Grüneisen parameter of 0.95. Both sets were chosen by the learned potentials PET-OMAD and PET-OMat, which give 5.0 and 5.8 × 10⁻⁶/K for the mean coefficient, on structures that the potentials relaxed and DFT didn't.", "At 300 K the mean linear coefficient is 4.9 × 10⁻⁶/K. The mean coefficient is 1.2 at 100 K, 3.5 at 200 K, 5.8 at 400 K, 6.3 at 500 K, 6.9 at 700 K, 7.3 at 1000 K and 7.4 at 1300 K, and averages 6.6 from 300 to 1000 K. The modes and the stiffness are kept as at 0 K, so a real crystal's coefficient usually rises further when hot.", "At 300 K the coefficient is the mean Grüneisen parameter, 0.96, times the heat capacity, 2.62 J/(K cm³), over three times the bulk modulus, 170.2 GPa by Reuss's bound, all at the volume that zero-point motion gives at 0 K. The first two multiply to the thermal pressure coefficient, by which the pressure rises at fixed volume: 2.50 MPa/K. The full quasi-harmonic approximation, which lets the crystal soften as it swells and here, as a simplification, takes each frequency as a straight line in the strain, gives 5.0 × 10⁻⁶/K, and in insulators tends to overshoot.", "The lowest third of the modes, at 238 cm⁻¹ on average and with 47% of their kinetic energy on O, have a Grüneisen parameter of 1.04, and add 2.5 × 10⁻⁶/K to the mean coefficient. For the middle third (450 cm⁻¹, 70% on O) those are 0.87 and 1.6, and for the highest (809 cm⁻¹, 71% on O) 0.93 and 0.8. In the coarser set of wavevectors the parameters differ from these by up to 0.04, and the frequencies by up to 1%. Modes with a negative Grüneisen parameter cancel 3% of what the rest adds. In the coarser set that share is 4%.", "Zero-point motion changes the static crystal's volume by +0.83%, and warming to 300 K by a further +0.21%, which makes 10.14 Å³ per atom. That takes the bulk modulus from the static crystal's 174.7 GPa to 169.0. The heat capacity at 300 K is 15.9 J/(K·mol of atoms) at constant volume, and 16.0 at constant pressure.", "The calculated modes' frequencies follow, in cm⁻¹ at the volume of 0 K, with each one's Grüneisen parameter under an even pressure in brackets. At q = (0, 0, 1/4), which stands for 25.0% of the zone: 52 (−1.11), 72 (1.27), 129 (1.05), 136 (0.36), 166 (1.29), 182 (−0.04), 206 (1.32), 240 (1.43), 271 (1.90), 278 (1.29), 281 (1.93), 293 (1.01), 314 (1.07), 323 (1.40), 333 (0.93), 341 (1.56), 363 (1.40), 367 (0.85), 383 (0.82), 386 (1.24), 394 (0.70), 432 (0.81), 433 (0.79), 434 (0.62), 460 (0.84), 466 (0.87), 473 (0.92), 490 (0.69), 527 (0.62), 539 (0.96), 546 (0.66), 573 (0.71), 589 (0.70), 592 (0.90), 608 (0.69), 621 (0.58), 637 (0.62), 680 (1.07), 782 (1.73), 868 (1.29), 883 (0.92), 896 (0.99), 906 (0.95), 917 (0.92), 929 (1.01), 936 (0.72), 1027 (1.00), 1044 (1.00). At q = (1/2, 1/2, −1/4), which stands for 50.0% of the zone: 114 (−1.14), 140 (0.64), 177 (0.99), 180 (0.76), 199 (0.92), 205 (1.47), 219 (1.14), 226 (1.31), 241 (1.42), 264 (1.23), 283 (1.41), 289 (1.21), 301 (1.45), 314 (1.11), 328 (1.71), 345 (1.16), 349 (0.94), 365 (0.95), 375 (0.83), 390 (1.30), 395 (0.91), 410 (0.77), 432 (0.79), 446 (0.80), 463 (0.76), 471 (0.78), 479 (0.89), 498 (0.89), 506 (0.89), 524 (0.81), 539 (0.56), 570 (0.71), 590 (0.85), 598 (1.06), 604 (0.76), 622 (0.65), 653 (0.55), 717 (0.99), 796 (1.65), 838 (1.74), 886 (0.97), 892 (0.91), 896 (0.82), 925 (0.73), 937 (1.10), 951 (0.88), 988 (0.99), 1056 (0.78). At q = (0, 1, 1/4), which stands for 25.0% of the zone: 124 (1.27), 137 (0.42), 180 (0.17), 187 (0.24), 204 (1.56), 217 (0.72), 228 (1.21), 238 (0.99), 258 (0.94), 268 (2.26), 286 (0.80), 317 (1.47), 328 (1.63), 330 (1.19), 345 (1.82), 347 (0.79), 357 (1.15), 361 (1.03), 372 (1.03), 380 (1.51), 382 (0.88), 397 (0.59), 422 (0.61), 450 (0.89), 451 (0.62), 471 (0.81), 474 (0.79), 497 (1.12), 499 (0.67), 521 (0.81), 538 (0.78), 554 (0.92), 592 (0.68), 592 (0.83), 609 (0.85), 637 (0.61), 665 (0.47), 699 (1.03), 774 (1.69), 837 (1.91), 881 (1.13), 883 (0.77), 895 (0.84), 910 (1.05), 956 (0.81), 968 (0.80), 1013 (0.88), 1041 (0.82). Here q is in the reciprocal axes of the conventional cell.", "In DFT the crystal is stable at the wavevectors that were calculated, near the volume that zero-point motion gives it. It is stable throughout the zone in the learned potentials PET-OMAD and PET-OMat, on structures that the potentials relaxed and DFT didn't. But in the learned potential PET-MAD, which relaxes the structure in place of DFT, the crystal has an imaginary mode of 49i cm⁻¹ at rest or under a slight strain. None of the distortions that DFT tried, frozen in with nothing relaxed, lowers its energy noticeably. If it has a very soft mode after all, DFT's wavevectors miss what that adds. Left out are defects, melting and other changes of phase, and any anharmonicity beyond the modes' shift with strain."], "on_the_method": {"caveats": ["In DFT the crystal is stable at the wavevectors that were calculated, near the volume that zero-point motion gives it. It is stable throughout the zone in the learned potentials PET-OMAD and PET-OMat, on structures that the potentials relaxed and DFT didn't. But in the learned potential PET-MAD, which relaxes the structure in place of DFT, the crystal has an imaginary mode of 49i cm⁻¹ at rest or under a slight strain."]}}, "run_times": {"this_calculation": ["The learned potential PET-OMAD, relaxation, and quasi-harmonic phonons in supercells (16-atom unit cell): 59 s on 4 vCPUs (AMD EPYC).", "The learned potential PET-MAD, relaxation, and quasi-harmonic phonons in supercells (16-atom unit cell): 96 s on 4 vCPUs (AMD EPYC).", "The learned potential PET-OMat, relaxation, and quasi-harmonic phonons in supercells (16-atom unit cell): 57 s on 4 vCPUs (AMD EPYC).", "The learned potential PET-MAD, search for soft phonons and shears in small supercells, with nothing relaxed (16-atom unit cell, 6 irreducible q-points): 46 s on 4 vCPUs (AMD EPYC).", "The learned potential PET-OMat, search for soft phonons and shears in small supercells, with nothing relaxed (16-atom unit cell, 6 irreducible q-points): 35 s on 4 vCPUs (AMD EPYC).", "r²SCAN single point, 156 runs: from 6 s (32 atoms, 36 k-points) to 1.7 min (64 atoms, 25 k-points) on 16 vCPUs, summing to 57 min.", "r²SCAN single point, 30 runs (16 atoms, 144 k-points): 14 to 23 s each on 4 vCPUs (AMD EPYC), summing to 8.6 min.", "Together these used 16 vCPU-hours."]}}